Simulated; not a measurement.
{"formula": "Li2SO4·H2O", "space_group": "P2_1", "property": "quasiparticle band gap", "method": {"name": "G₀W₀ from r²SCAN, without phonons or spin–orbit coupling", "program": "dft", "known_error": "In our tests on 11 crystals to which it gave over 7 eV, G₀W₀ from r²SCAN missed the measured band gap by 0.45 eV on average and by up to 0.9, and was too wide in all five oxides and too narrow in three of four fluorides."}, "notes": ["Excitons absorb light below this gap: by some tens of meV in a covalent semiconductor, by up to several tenths of an eV in an oxide, and by 1 to 4 eV where molecular ions or separate groups, such as NO₂⁻ or VO₄³⁻, hold them.", "The DFT code gives the quasiparticle levels, and our own scripts extrapolate them in plane waves and k-points and interpolate them onto a denser mesh of k-points.", "Coordinates of k are in the reciprocal axes of the conventional cell."], "caution": "Some of these results are doubtful; see the notes after them.", "structure": {"cell": {"a": 5.457, "b": 4.822, "c": 8.134, "beta": 107.04}, "sites": [["Li", "2a", 0.0593, 0, 0.3953], ["Li", "2a", 0.1958, 0.51, 0.0067], ["H", "2a", 0.4714, 0.8897, 0.3152], ["H", "2a", 0.4926, 0.633, 0.5489], ["S", "2a", 0.2088, 0.0125, 0.7918], ["O", "2a", 0.0649, 0.1243, 0.6209], ["O", "2a", 0.1025, 0.1336, 0.9241], ["O", "2a", 0.1759, 0.707, 0.7899], ["O", "2a", 0.4136, 0.9631, 0.4088], ["O", "2a", 0.481, 0.0868, 0.8289]], "relaxed_in": "r²SCAN", "starting_structure": "a measured one from the Crystallography Open Database"}, "values": {"band_gap_eV": 9.8, "gap_type": "direct, or nearly so", "valence_top_at": "Γ", "conduction_bottom_at": "Γ", "least_direct_gap_eV": 9.8, "numerical_error_eV": 0.1, "quasiparticle_weight_at_valence_top": 0.82, "quasiparticle_weight_at_conduction_bottom": 0.89, "gap_between_the_same_states_in_r²SCAN_eV": 6.48, "gap_between_the_same_states_with_bare_exchange_eV": 16.1}, "ground_state": {"method": "r²SCAN", "program": "dft", "energy_above_hull_meV_per_atom": 0, "band_gap_eV": 6.48, "magnetic_order": "none"}, "notes_on_the_results": {"notes": ["Other k-points, in another valley or along a flat band, lie so near an edge in energy that whether the gap is direct is too close to tell. Taken at face value, the valence band is 0.01 eV lower at the zone-boundary point k = (0, 0.5, 0) than at Γ.", "On 32 k-points, with the screening and the empty bands cut off at 100 eV, G₀W₀'s gap is an unconverged 9.11 eV. Extrapolating the mesh, from 16 and 32 points, changes that by −0.01 eV. Extrapolating the basis, by runs with harder PAW files and cutoffs of up to 260 eV on a coarser mesh, and by a remainder that is fitted to higher cutoffs in small cells, changes it by +0.70 eV. The numerical error is about ±0.10 eV, mostly from the basis.", "Leaving out phonons usually makes so wide a gap wider than the real one, but G₀W₀ itself can fall short here, and the two errors then partly cancel: against measured gaps with the phonons' narrowing removed, G₀W₀ from r²SCAN was 0.3 eV too narrow in MgO and 0.9 in LiF."]}, "run_times": {"this_property": ["G₀W₀@r²SCAN quasiparticle energies with their ground state, 4 runs (20 atoms): from 7 s (4 k-points, 509 bands, 100 eV screening cutoff) to 26 s (4 k-points, 1,029 bands, 165 eV screening cutoff) on 4 vCPUs (AMD EPYC), summing to 70 s.", "G₀W₀@r²SCAN quasiparticle energies with their ground state, 2 runs (20 atoms): 20 s (32 k-points, 509 bands, 100 eV screening cutoff) and 40 s (4 k-points, 1,992 bands, 260 eV screening cutoff) on 16 vCPUs (AMD EPYC).", "r²SCAN single point with band energies (20 atoms, 48 k-points, bands at 10 k-points): 6 s on 4 vCPUs (AMD EPYC).", "Together these used 21 vCPU-minutes."]}}